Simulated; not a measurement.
{"formula": "CsNaMnCl6", "space_group": "P312", "property": "relaxed structure and formation energy", "method": {"name": "r²SCAN+U+rVV10 (U = 1.7 eV on Mn)", "program": "dft", "known_error": "On oxides and halides with a U in our tests, it missed measured formation enthalpies by 0.03 eV per atom and volumes by 2% on average. Its competing phases and elements may have used any of our builds. Put on one zero, their energies agreed within 0.13 meV per atom in nine of ten, but about one magnetic run in fifty ended in another state."}, "notes": ["A learned potential took the relaxation's first steps, and DFT finished it. No distortion of lower symmetry was looked for, except any that an order of spins or orbitals brings, so the crystal may be unstable against one.", "The hull is built from a list of measured and predicted phases of these elements, in the same method. Most of those were relaxed by a learned potential and then loosely by DFT, which in a few left the potential's cell as it was.", "The energies of the metals with a U, and of O₂, F₂ and Cl₂, each have a shift that is fitted to measured formation enthalpies.", "The formation energy is relative to bcc Cs, bcc Na, Mn's fitted energy and Cl₂'s fitted energy.", "Our list of phases has no other structure of this formula, so none was compared.", "In our tests on five chlorides and bromides, the gap in r²SCAN with a U was up to 1.5 eV too narrow.", "r²SCAN+U+rVV10 can choose the wrong magnetic order, or give one to a crystal that really has none."], "caution": "Some of these results are doubtful; see the notes after them.", "structure": {"cell": {"a": 6.667, "c": 7.393}, "sites": [["Cs", "1a", 0, 0, 0], ["Na", "1d", "1/3", "2/3", 0.5], ["Mn", "1f", "2/3", "1/3", 0.5], ["Cl", "6l", 0.3917, 0.0499, 0.681]], "relaxed_in": "r²SCAN+U+rVV10 (U = 1.7 eV on Mn)", "before_relaxation": {"source": "a calculated one from the Alexandria database", "space_group": "P312", "cell": {"a": 6.887, "c": 7.412}, "sites": [["Cs", "1a", 0, 0, 0], ["Na", "1d", "1/3", "2/3", 0.5], ["Mn", "1f", "2/3", "1/3", 0.5], ["Cl", "6l", 0.4012, 0.0569, 0.68]]}}, "values": {"formation_energy_eV_per_atom": -1.516, "energy_above_hull_meV_per_atom": 85, "band_gap_eV": 1.45, "gap_is_direct": false, "least_direct_gap_eV": 1.5, "density_g_per_cm3": 2.47, "volume_Å3_per_atom": 31.62, "magnetic_order": "ferromagnetic", "kind_of_order_is_decided_in_this_method": false, "net_moment_μB_per_formula_unit": 3.0, "dimensions_of_bonding": 3, "is_polar": false, "nearest_neighbours_Å": {"Mn–Cl": 2.29, "Na–Cl": 2.73, "Cs–Cl": 3.41}, "neighbours": {"Cs": "6 Cl at 3.41 Å [CsCl₆ octahedron, angles 77 to 109°]", "Na": "6 Cl at 2.73 Å [NaCl₆ octahedron, angles 72 to 98°]", "Mn": "6 Cl at 2.29 Å [MnCl₆ octahedron]", "Cl": "1 Mn at 2.29 Å, 1 Na at 2.73 Å and 1 Cs at 3.41 Å"}, "shortest_distances_of_other_pairs_Å": {"Na–Mn": 3.85}, "lowest_mixture_of_other_formulas": [{"formula": "Cs2MnCl6", "space_group": "Fm-3m", "share_of_atoms": 0.5, "formation_energy_eV_per_atom": -1.705, "structure_is_from": "the Materials Project"}, {"formula": "Na2MnCl6", "space_group": "P2_1/c", "share_of_atoms": 0.5, "formation_energy_eV_per_atom": -1.496, "structure_is_from": "Alexandria"}], "energy_above_that_mixture_meV_per_atom": 85}, "notes_on_the_results": {"notes": ["The lowest orders that were compared lie within 1 meV per magnetic atom of each other, so in this method the crystal would order only below about 10 K, if at all, unless other pairs of spins couple more strongly.", "Through its 6 Cl, Na shares edges with 3 Mn. Through its 6 Cl, Mn shares edges with 3 Na. That count leaves out Cs.", "The magnetic order is undecided, since the lowest states are too close to rank with confidence.", "Occupations of the d shells' natural orbitals, out of 1 for each spin, with U = 1.7 eV on Mn: Mn, majority 1.00 × 3, 0.63 × 2 and minority 0.32 × 2, 0.09 × 3.", "The band gap runs from the top of the valence bands at M in the minority spin to the bottom of the conduction bands at a point near k = (0.67, −0.33, 0.06) in the other. The least direct gap within one spin lies at a point near k = (0.33, 0.28, 0). Here k is in the reciprocal axes of the conventional cell."]}, "run_times": {"relaxation_and_ground_state": ["The learned potential PET-OMat, first guess at the structure, which DFT may not use (9 atoms): 9 s on 4 vCPUs (AMD EPYC).", "r²SCAN+U+rVV10 single point, 5 runs (spin-polarised): from 14 s (9 atoms, 48 k-points) to 52 s (9 atoms, 150 k-points) on 4 vCPUs (Intel Xeon), summing to 2.5 min.", "r²SCAN+U+rVV10 single point, 4 runs (spin-polarised): from 11 s (18 atoms, 75 k-points) to 16 s (36 atoms, 16 k-points, light settings) on 16 vCPUs (Intel Xeon), summing to 57 s.", "r²SCAN+U+rVV10 relaxation (9 atoms, 48 k-points, spin-polarised, 5 steps): 7 s on 16 vCPUs (AMD EPYC).", "r²SCAN+U+rVV10 single point with band energies, 2 runs (9 atoms, 150 k-points, spin-polarised): 9 s (bands at 37 k-points) and 22 s (bands at 31 k-points) on 16 vCPUs.", "Together these used 36 vCPU-minutes."]}}